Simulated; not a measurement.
{"series": "Al in place of Ir at the asymmetric 52.2° boundary (3 -4 0)/(2 -11 10) (Σ75) of IrAl (CsCl type)", "what_changes": "the coverage", "about": "These values are gathered from the members' own records, and the series may have further members that aren't given here. A pair of members is compared in the methods that have both. The methods disagree on it if two put it in opposite orders, each by more than any stated margin, and it's otherwise too close to tell if one is within that margin. Signs are counted likewise. A percentage is null where the mean size is within the margin. Agreement between methods doesn't show that they're right.", "quantities": [{"quantity": "the added specific resistance at 300 K, in fΩ m²", "methods_and_checks": ["Plane-wave DFT, of one flat boundary in a small repeat, which r²SCAN relaxed from learned potentials' proposals. Clean, it has about 9.7 fΩ m² in r²SCAN. A resistance is from the Landauer transmission, and leaves out the perfect crystals' ballistic one. We found no usable measurement of what a known amount of an impurity adds to a boundary's resistance. On elemental metals' clean boundaries this method missed its lab check, as in earlier studies, since real polycrystals resisted up to several times as much. These energies haven't been compared with measurements."], "members": [{"member": "1.49 per nm²", "note": "The added resistance includes any change of the host's own form, which wasn't told apart from the guests' effect. In r²SCAN, PBEsol, LAK and PBEsol+SOC: a crystal's potential in the slab strays from its bulk's by over 0.15 eV somewhere, so the slab may be too short.", "r²SCAN": -1.0, "PBEsol": -1.12, "LAK": -0.94, "PBEsol+SOC": -1.0}, {"member": "2.98 per nm²", "note": "The added resistance includes any change of the host's own form, which wasn't told apart from the guests' effect. Fewer than two of the independent searches ended on a form that r²SCAN puts within 0.03 J/m² of this one, so a lower one may well exist. In r²SCAN, PBEsol, LAK and PBEsol+SOC: a crystal's potential in the slab strays from its bulk's by over 0.15 eV somewhere, so the slab may be too short.", "r²SCAN": -0.08, "PBEsol": -0.31, "LAK": 0.08, "PBEsol+SOC": -0.25}, {"member": "5.95 per nm²", "note": "The added resistance includes any change of the host's own form, which wasn't told apart from the guests' effect. Fewer than two of the independent searches ended on a form that r²SCAN puts within 0.03 J/m² of this one, so a lower one may well exist. In r²SCAN, PBEsol, LAK and PBEsol+SOC: a crystal's potential in the slab strays from its bulk's by over 0.15 eV somewhere, so the slab may be too short.", "r²SCAN": 5.87, "PBEsol": 4.73, "LAK": 6.26, "PBEsol+SOC": 3.64}], "agreement": {"margin": 0.2, "all methods": {"on_each_member's_sign": {"agree": 2, "disagree": 0, "too_close_to_tell": 1}, "on_each_pair's_order": {"agree": 3, "disagree": 0}}, "PBEsol against r²SCAN": {"on_each_member's_sign": {"agree": 2, "disagree": 0, "too_close_to_tell": 1}, "on_each_pair's_order": {"agree": 3, "disagree": 0}, "mean_difference": -0.497, "mean_absolute_difference_as_percent_of_the_mean_size": 21.4, "mean_absolute_difference_in_changes_between_members_as_percent_of_their_mean_size": 14.8}, "LAK against r²SCAN": {"on_each_member's_sign": {"agree": 2, "disagree": 0, "too_close_to_tell": 1}, "on_each_pair's_order": {"agree": 3, "disagree": 0}, "mean_difference": 0.203, "mean_absolute_difference_as_percent_of_the_mean_size": 8.8, "mean_absolute_difference_in_changes_between_members_as_percent_of_their_mean_size": 4.8}, "PBEsol+SOC against r²SCAN": {"on_each_member's_sign": {"agree": 2, "disagree": 0, "too_close_to_tell": 1}, "on_each_pair's_order": {"agree": 3, "disagree": 0}, "mean_difference": -0.8, "mean_absolute_difference_as_percent_of_the_mean_size": 34.5, "mean_absolute_difference_in_changes_between_members_as_percent_of_their_mean_size": 32.5}}}, {"quantity": "the segregation energy from the bulk, in eV for each guest, which favours the boundary if negative", "methods_and_checks": ["Plane-wave DFT, of one flat boundary in a small repeat, which r²SCAN relaxed from learned potentials' proposals. Clean, it has about 9.7 fΩ m² in r²SCAN. A resistance is from the Landauer transmission, and leaves out the perfect crystals' ballistic one. We found no usable measurement of what a known amount of an impurity adds to a boundary's resistance. On elemental metals' clean boundaries this method missed its lab check, as in earlier studies, since real polycrystals resisted up to several times as much. These energies haven't been compared with measurements."], "members": [{"member": "1.49 per nm²", "note": "The added resistance includes any change of the host's own form, which wasn't told apart from the guests' effect. In r²SCAN, PBEsol, LAK and PBEsol+SOC: a crystal's potential in the slab strays from its bulk's by over 0.15 eV somewhere, so the slab may be too short.", "r²SCAN": -2.6, "PBEsol": -2.48, "RPBE": -2.37}, {"member": "2.98 per nm²", "note": "The added resistance includes any change of the host's own form, which wasn't told apart from the guests' effect. Fewer than two of the independent searches ended on a form that r²SCAN puts within 0.03 J/m² of this one, so a lower one may well exist. In r²SCAN, PBEsol, LAK and PBEsol+SOC: a crystal's potential in the slab strays from its bulk's by over 0.15 eV somewhere, so the slab may be too short.", "r²SCAN": -2.43, "PBEsol": -2.31, "RPBE": -2.23}, {"member": "5.95 per nm²", "note": "The added resistance includes any change of the host's own form, which wasn't told apart from the guests' effect. Fewer than two of the independent searches ended on a form that r²SCAN puts within 0.03 J/m² of this one, so a lower one may well exist. In r²SCAN, PBEsol, LAK and PBEsol+SOC: a crystal's potential in the slab strays from its bulk's by over 0.15 eV somewhere, so the slab may be too short.", "r²SCAN": -1.93, "PBEsol": -1.79, "RPBE": -1.78}], "agreement": {"margin": 0.1, "all methods": {"on_each_member's_sign": {"agree": 3, "disagree": 0}, "on_each_pair's_order": {"agree": 3, "disagree": 0}}, "PBEsol against r²SCAN": {"on_each_member's_sign": {"agree": 3, "disagree": 0}, "on_each_pair's_order": {"agree": 3, "disagree": 0}, "mean_difference": 0.127, "mean_absolute_difference_as_percent_of_the_mean_size": 5.5, "mean_absolute_difference_in_changes_between_members_as_percent_of_their_mean_size": 3.0}, "RPBE against r²SCAN": {"on_each_member's_sign": {"agree": 3, "disagree": 0}, "on_each_pair's_order": {"agree": 3, "disagree": 0}, "mean_difference": 0.193, "mean_absolute_difference_as_percent_of_the_mean_size": 8.3, "mean_absolute_difference_in_changes_between_members_as_percent_of_their_mean_size": 11.9}}}]}